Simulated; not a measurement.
{"formula": "Bi6MgO4(PO4)4", "space_group": "P-1", "property": "band gap", "method": {"name": "HSE06, without phonons or spin–orbit coupling, but for the values that name the coupling", "program": "dft", "known_error": "In our tests on 56 compounds of Tl, Pb or Bi, HSE06 without spin–orbit coupling missed the measured gap by 0.5 eV on average, and was usually too wide."}, "notes": ["HSE06's band edges were sought on its k-mesh, at points where the ground state's bands lie at or near their edges, and where its own levels pointed to a narrower gap. So a place that symmetry doesn't fix is usually taken from those bands, and is only rough.", "The change that spin–orbit coupling makes to the gap is from HSE06 made self-consistent with it.", "In our tests on 16 gaps under 4 eV, HSE06 with the coupling was 0.2 eV narrower than measured on average, and it can be 1 eV narrower in an ionic crystal.", "Coordinates of k are in the reciprocal axes of the conventional cell."], "structure": {"cell": {"a": 6.863, "b": 7.425, "c": 9.189, "alpha": 106.62, "beta": 95.67, "gamma": 110.24}, "sites": [["Bi", "2i", 0.1823, 0.7138, 0.6843], ["Bi", "2i", 0.342, 0.1398, 0.5048], ["Bi", "2i", 0.4301, 0.7791, 0.0835], ["Mg", "1a", 0, 0, 0], ["P", "2i", 0.0628, 0.2697, 0.7697], ["P", "2i", 0.3494, 0.3938, 0.2395], ["O", "2i", 0.0647, 0.8085, 0.4002], ["O", "2i", 0.0667, 0.8209, 0.1235], ["O", "2i", 0.1302, 0.2263, 0.2248], ["O", "2i", 0.1439, 0.5061, 0.8328], ["O", "2i", 0.2509, 0.2001, 0.7575], ["O", "2i", 0.3105, 0.9281, 0.9096], ["O", "2i", 0.3476, 0.6055, 0.3178], ["O", "2i", 0.3863, 0.3666, 0.0747], ["O", "2i", 0.4492, 0.9734, 0.6342], ["O", "2i", 0.4727, 0.6289, 0.6585]], "relaxed_in": "r²SCAN", "starting_structure": "a calculated one from the Open Quantum Materials Database"}, "values": {"band_gap_eV": 4.75, "gap_type": "indirect", "valence_top_at": "near k = (−0.16, 0.09, 0.19)", "conduction_bottom_at": "zone-boundary point k = (0.5, −0.5, 0)", "least_direct_gap_eV": 4.86, "least_direct_gap_at": "near k = (−0.31, 0.26, 0.08)", "band_gap_with_spin_orbit_eV": 4.26, "least_direct_gap_with_spin_orbit_eV": 4.38}, "ground_state": {"method": "r²SCAN", "program": "dft", "energy_above_hull_meV_per_atom": 4, "band_gap_eV": 3.95, "band_gap_with_spin_orbit_eV": 3.46, "magnetic_order": "none"}, "run_times": {"this_property": ["HSE06 single point with band energies, 2 runs (31 atoms): 28 s (12 k-points, bands at 3 k-points) and 43 s (18 k-points, bands at 9 k-points) on 16 vCPUs (AMD EPYC).", "HSE06+SOC single point with band energies (31 atoms, 12 k-points, bands at 3 k-points): 2.2 min on 32 vCPUs (AMD EPYC).", "Together these used 90 vCPU-minutes."]}}